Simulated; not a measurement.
{"formula": "WGeAs", "space_group": "C2/m", "property": "optical response and colour of a metal", "method": {"name": "r²SCAN", "program": "dft", "known_error": "In our tests on 21 metals, its reflectance near 633 nm missed the measured one by 4 percentage points in the median, but by 19 to 28 in copper, TiN and AuAl₂, and in an earlier test by 38 in VN."}, "notes": ["The spectrum is that of independent particles, without local fields or spin–orbit coupling. The free electrons' damping isn't calculated, but taken as 0.1 eV. The transitions between bands are smeared by 0.1 eV, and their lifetimes, which would smooth peaks and dips, are left out.", "A reflectance is a flat surface's at normal incidence, and the colour is that of its mirror reflection in daylight. They and ε are means over polarisations. The film is free-standing and has that mean ε, and the sunlight is AM1.5G. The sphere is far smaller than the wavelength, and a value for a range is a mean over photon energy."], "structure": {"cell": {"a": 9.225, "b": 3.304, "c": 7.683, "beta": 120.16}, "sites": [["W", "4i", 0.1542, 0, 0.2008], ["Ge", "4i", 0.3944, 0, 0.1], ["As", "4i", 0.1438, 0, 0.5348]], "relaxed_in": "r²SCAN", "starting_structure": "a calculated one from the Materials Project"}, "values": {"unscreened_plasma_energy_of_free_electrons_eV": null, "polarisation_of_plasmon_and_onset": "none, as they are those of the mean ε", "lowest_plasmon_eV": null, "interband_onset_eV": null, "reflectance_percent": {"450 nm": 47, "550 nm": 47, "633 nm": 44, "650 nm": 44}, "permittivity_at_633_nm": {"ε1": 19, "ε2": 13}, "interband_ε2": {"0.5 eV": 23, "0.75 eV": 16, "1 eV": 13, "1.25 eV": 12, "1.5 eV": 14, "2 eV": 13, "3 eV": 18, "5 eV": 19}, "colour_CIELAB": {"L*": 74, "a*": -2, "b*": -1, "C*": 2}, "sunlight_absorbed_by_an_opaque_piece_percent": 54, "daylight_through_a_10_nm_film_percent": 23, "width_of_hyperbolic_range_eV": 0.0, "absorption_of_a_small_sphere_in_water_um2_per_um3": {"400 to 700 nm": 6.1, "700 to 1350 nm": 2.9}, "mean_interband_ε2_from_800_to_2500_nm": 15}, "ground_state": {"method": "r²SCAN", "program": "dft", "energy_above_hull_meV_per_atom": 48, "magnetic_order": "none"}, "notes_on_the_results": {"notes": ["In this method it is a semimetal, whose few free carriers depend on how the Fermi level is smeared. Their plasma energy comes out about 1.5 eV (1.8 nearly perpendicular to the bc plane, 1.5 along b and 1.2 at 3° from c), which is too rough to count as a value, and the plasmon gets none either.", "Up to 8 eV, the mean ε₂ of the transitions between bands has local peaks of 22 at 0.5 eV and 25 at 4.1 eV. It is already over 1 at 0.3 eV, the lowest energy that is looked at, so no onset is given.", "At 633 nm, by axis, ε is 12 + 9.4i along b, 18 + 15i nearly perpendicular to the bc plane and 25 + 15i at 6° from c. Depending on the polarisation, the reflectance runs from 38 to 49%, a contrast of 11 points.", "The absorption of a small sphere of it in water has no strong, clear peak between 0.5 and 5 eV, but rises to 28 μm² per μm³ by 5 eV. The sphere's plasmon needs ε₁ near −3.5 and a small ε₂.", "From 4.69 eV to 5.12 eV, ε₁ is negative for one polarisation and positive for another. But to count as hyperbolic it has to be larger in size than ε₂ in both, and no such range is 0.05 eV wide. Within that stretch it comes nearest at 4.88 eV, where ε is −3.0 + 20i along b and 2.3 + 20i at 3° from a."]}, "run_times": {"this_property": ["r²SCAN single point with independent-particle optics (6 atoms, 640 k-points, 320-point k-mesh for the optics, 85 bands, k·p interpolation between the k-points): 77 s on 4 vCPUs (AMD EPYC)."]}}